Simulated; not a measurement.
{"formula": "Mg2V2O7", "space_group": "P2_1/c", "property": "surface energy and band edges", "of": {"face": "(0 0 1)", "termination": "O (out of MgVO), with half a plane of O at 0.63 Å, MgV (out of MgVO) at 1.23 Å and O at 1.52 Å beneath it as cut"}, "method": {"name": "r²SCAN on a slab, with HSE06 for the band edges that are marked so", "program": "dft", "known_error": "In our tests on ten faces, ionisation energies were on average 0.4 eV off in HSE06 and 0.8 in r²SCAN, and up to 1.1 and 1.7 too low (MgO), and seven faces' affinities 0.3 and 0.4 eV off on average, and up to 0.9 and 1.2; the surface energy is untested."}, "notes": ["The band edges are the crystal's own, and leave out the face's states in the gap.", "The cut isn't flat, but goes round some atoms.", "The cut breaks 14.4 Mg–O (2.08 to 2.12 Å) bonds per nm², for the two new faces together.", "The slab is bare and stoichiometric. A learned potential (PET-OMat) chose its cut and starting positions, from which r²SCAN relaxed it, with its middle held. A reconstruction may have been missed.", "The remaining notes are on the crystal's structure and ground state.", "In our tests on thirteen oxides of pentavalent V, the gap in r²SCAN was from 13% narrower than the measured one to 30% wider, and more often wider."], "structure": {"cell": {"a": 6.602, "b": 8.388, "c": 9.457, "beta": 100.71}, "sites": [["Mg", "4e", 0.1469, 0.1215, 0.4637], ["Mg", "4e", 0.3077, 0.1105, 0.1811], ["V", "4e", 0.1931, 0.02, 0.8143], ["V", "4e", 0.3595, 0.7419, 0.0308], ["O", "4e", 0.0288, 0.0781, 0.2472], ["O", "4e", 0.149, 0.6216, 0.9956], ["O", "4e", 0.1718, 0.1309, 0.9598], ["O", "4e", 0.2519, 0.1406, 0.6845], ["O", "4e", 0.3226, 0.6278, 0.652], ["O", "4e", 0.3917, 0.6297, 0.3767], ["O", "4e", 0.4295, 0.1307, 0.399]], "relaxed_in": "r²SCAN", "starting_structure": "a measured one from the Crystallography Open Database", "slab": {"atoms": 132, "thickness_A": 27.9, "surface_cell": {"a": 6.6, "b": 8.39, "gamma": 90.0}}}, "values": {"surface_energy_J_per_m2": 0.82, "ionisation_energy_eV": 8.53, "electron_affinity_eV": 4.98, "ionisation_energy_hse06_eV": 9.32, "electron_affinity_hse06_eV": 4.54, "gap_at_face_eV": 2.77, "filled_surface_states_above_valence_top_eV": 0.79, "tensile_surface_stress_averaged_over_directions_N_per_m": 0.6, "outer_atoms_move_out_from_slab_middle_A": {"O": 0.08}}, "ground_state": {"method": "r²SCAN", "program": "dft", "energy_above_hull_meV_per_atom": 0, "magnetic_order": "none"}, "run_times": {"this_property": ["The learned potential PET-OMat, first guess at the structure, which DFT may not use (44 atoms): 10 s on 4 vCPUs (Intel Xeon).", "The learned potential PET-OMat, screening and relaxations of candidate slabs, 4 runs: from 2.4 min (at most 128 atoms, 1 face) to 12 min (at most 200 atoms, 8 faces) on 16 vCPUs, summing to 25 min.", "r²SCAN relaxation in a fixed cell, 6 runs (cell with vacuum): from 37 s (88 atoms, 4 k-points, 5 steps) to 89 s (132 atoms, 6 k-points, 5 steps) on 16 vCPUs, summing to 5.1 min.", "r²SCAN single point, 12 runs: from 10 s (44 atoms, 36 k-points) to 91 s (132 atoms, 12 k-points, cell with vacuum) on 16 vCPUs (AMD EPYC), summing to 7.0 min.", "r²SCAN single point with band energies, 3 runs (132 atoms, cell with vacuum): from 75 s (6 k-points, bands at 17 k-points) to 2.8 min (12 k-points, bands at 17 k-points) on 16 vCPUs (AMD EPYC), summing to 6.5 min.", "r²SCAN single point with band energies, 2 runs (44 atoms, bands at 1 k-point): 18 s (12 k-points) and 22 s (16 k-points) on 4 vCPUs (AMD EPYC).", "HSE06 single point with band energies (44 atoms, 12 k-points, bands at 3 k-points): 45 s on 16 vCPUs (AMD EPYC).", "HSE06 single point, 3 runs (88 atoms, 4 k-points, cell with vacuum): 77 s to 3.0 min each on 16 vCPUs (AMD EPYC), summing to 6.1 min.", "Together these used 14 vCPU-hours.", "These runs were for 3 cuts of its faces together."]}}